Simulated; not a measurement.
{"formula": "HgH4TeO6", "space_group": "Pna2_1", "property": "band gap", "method": {"name": "HSE06, without phonons or spin–orbit coupling, but for the values that name the coupling", "program": "dft", "known_error": "In our tests on crystals other than halides to which it gave 4 to 6 eV, HSE06 missed 14 measured band gaps by 0.4 eV on average, nearly always too narrow, and 28 edges of absorption by as much, either way."}, "notes": ["HSE06's band edges were sought on its k-mesh, at points where the ground state's bands lie at or near their edges, and where its own levels pointed to a narrower gap. So a place that symmetry doesn't fix is usually taken from those bands, and is only rough.", "The change that spin–orbit coupling makes to the gap is from HSE06 made self-consistent with it.", "Coordinates of k are in the reciprocal axes of the conventional cell."], "caution": "The crystal's structure or ground state is in some doubt; see the notes after the results.", "structure": {"cell": {"a": 10.469, "b": 6.089, "c": 7.958}, "sites": [["Hg", "4a", 0.0134, 0.1336, 0], ["H", "4a", 0.0892, 0.4992, 0.2769], ["H", "4a", 0.1436, 0.2833, 0.5721], ["H", "4a", 0.2105, 0.863, 0.7508], ["H", "4a", 0.24, 0.9212, 0.2824], ["Te", "4a", 0.1411, 0.6389, 0.9905], ["O", "4a", 0.0144, 0.8209, 0.0929], ["O", "4a", 0.0142, 0.4428, 0.906], ["O", "4a", 0.1249, 0.8045, 0.7844], ["O", "4a", 0.1549, 0.4574, 0.1894], ["O", "4a", 0.2211, 0.9629, 0.4005], ["O", "4a", 0.2317, 0.3418, 0.5787]], "relaxed_in": "r²SCAN+rVV10", "starting_structure": "a calculated one from the Materials Project"}, "values": {"band_gap_eV": 4.01, "gap_type": "indirect, but nearly direct", "valence_top_at": "near k = (0.33, 0, 0)", "conduction_bottom_at": "Γ", "least_direct_gap_eV": 4.03, "least_direct_gap_at": "Γ", "band_gap_with_spin_orbit_eV": 3.99, "least_direct_gap_with_spin_orbit_eV": 4.0}, "ground_state": {"method": "r²SCAN+rVV10", "program": "dft", "energy_above_hull_meV_per_atom": 0, "band_gap_eV": 2.82, "band_gap_with_spin_orbit_eV": 2.81, "magnetic_order": "none"}, "notes_on_the_results": {"notes": ["At their nearest, the two edges' k-points lie 0.20 Å⁻¹ apart.", "The remaining notes are on the crystal's structure and ground state.", "Learned potentials relaxed some other structures of this formula and put them higher, and DFT didn't calculate them, so one may still be lower."]}, "run_times": {"this_property": ["HSE06 single point with band energies (48 atoms, 24 k-points, bands at 5 k-points): 45 s on 32 vCPUs (AMD EPYC).", "HSE06 single point with band energies (48 atoms, 8 k-points, bands at 1 k-point): 28 s on 16 vCPUs (AMD EPYC).", "HSE06+SOC single point with band energies (48 atoms, 8 k-points, bands at 1 k-point): 2.3 min on 32 vCPUs (AMD EPYC).", "Together these used 1.8 vCPU-hours."]}}